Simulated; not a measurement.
{"formula": "PtHg2", "space_group": "P4/mmm", "property": "surface energy and work function", "of": {"face": "(1 1 0)", "termination": "half a plane of Hg, with Pt at 1.68 Å beneath it as cut"}, "method": {"name": "r²SCAN on a slab", "program": "dft", "known_error": "In our r²SCAN tests, work functions were 0.2 eV too low on average and up to 0.7 (37 faces of 16 crystals), and five elements' mean surface energies within 21% of measurement; compounds' are untested."}, "notes": ["The surface stress is rough: in our test on one face of a metal, it went from 0.8 to 1.9 N/m with the mesh and the thickness.", "The cut leaves half of one plane on each side, and a face that ends in a whole plane can have very different values.", "The cut breaks 20.1 Hg–Hg (3.37 Å) and 20.1 Pt–Hg (2.80 Å) bonds per nm², for the two new faces together.", "The slab is bare and stoichiometric. A learned potential (PET-OMat) chose its cut and starting positions, from which r²SCAN relaxed it. A reconstruction may have been missed, and no other thickness was tried.", "The values leave out spin–orbit coupling."], "caution": "Some of these results are doubtful; see the notes after them.", "structure": {"cell": {"a": 4.766, "c": 2.951}, "sites": [["Pt", "1a", 0, 0, 0], ["Hg", "2e", 0, 0.5, 0.5]], "relaxed_in": "r²SCAN", "starting_structure": "a measured one from the Crystallography Open Database", "slab": {"atoms": 15, "thickness_A": 16.8, "surface_cell": {"a": 2.95, "b": 6.74, "gamma": 90.0}}}, "values": {"surface_energy_J_per_m2": 0.81, "work_function_eV": 4.23, "tensile_surface_stress_averaged_over_directions_N_per_m": -0.4, "outer_atoms_move_out_from_slab_middle_A": {"Hg": 0.49}}, "ground_state": {"method": "r²SCAN", "program": "dft", "energy_above_hull_meV_per_atom": 19, "magnetic_order": "none"}, "notes_on_the_results": {"notes": ["Relaxing moves Hg atoms by up to 1.5 Å, so the values are of a face that has rearranged, and may no longer end as it was cut."]}, "run_times": {"this_property": ["The learned potential PET-OMat, first guess at the structure, which DFT may not use (3 atoms): 8 s on 4 vCPUs (AMD EPYC).", "The learned potential PET-OMat, screening and relaxations of candidate slabs, 3 runs (at most 112 atoms): from 40 s (1 face) to 2.6 min (13 faces) on 16 vCPUs, summing to 4.1 min.", "r²SCAN relaxation in a fixed cell, 4 runs (cell with vacuum): from 14 s (9 atoms, 104 k-points, 4 steps) to 33 s (21 atoms, 49 k-points, 6 steps) on 16 vCPUs (AMD EPYC), summing to 97 s.", "r²SCAN single point, 4 runs: from 27 s (3 atoms, 3,000 k-points) to 63 s (9 atoms, 228 k-points, cell with vacuum) on 4 vCPUs (AMD EPYC), summing to 2.7 min.", "r²SCAN single point, 4 runs: from 12 s (6 atoms, 1,596 k-points) to 36 s (15 atoms, 171 k-points, cell with vacuum) on 16 vCPUs (AMD EPYC), summing to 94 s.", "Together these used 2.1 vCPU-hours.", "These runs were for 4 cuts of its faces together."]}}